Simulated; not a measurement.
{"formula": "CuIrO4", "space_group": "I4_1md", "property": "band gap", "method": {"name": "HSE06, without phonons or spin–orbit coupling", "program": "dft", "known_error": "In our tests on 44 magnetic insulators of 3d metals, HSE06 missed the measured gap, mostly an edge of absorption, by 0.7 eV on average, and was usually too wide."}, "notes": ["HSE06's band edges were sought on its k-mesh, at points where the ground state's bands lie at or near their edges, and where its own levels pointed to a narrower gap. So a place that symmetry doesn't fix is usually taken from those bands, and is only rough.", "HSE06 with spin–orbit coupling isn't set up here for magnets.", "Spin–orbit coupling, which is left out, may change this gap.", "An atomic sphere holds only a third to three quarters of a 4d or 5d ion's spin.", "Coordinates of k are in the reciprocal axes of the conventional cell.", "The remaining notes are on the crystal's structure and ground state.", "r²SCAN binds monovalent Cu in oxides too weakly against divalent Cu and the metal, by about 0.1 eV for each Cu atom in our test against measurement. So it makes Cu₂O unstable against CuO and Cu, though the real one is stable.", "Without a U, r²SCAN can turn an insulating oxide or halide with moments into a metal.", "The magnetic orders were compared without spin–orbit coupling, which is strong on Ir, and can change which is lowest.", "r²SCAN can give a metal moments that are too large, or that the real one lacks, and can choose the wrong order."], "caution": "Some of these results are doubtful; see the notes after them.", "values": {"band_gap_eV": 0.9, "gap_type": "indirect", "valence_top_at": "zone-boundary point k = (1, 0, 0)", "conduction_bottom_at": "near k = (0.21, 0, 0.06)", "least_direct_gap_eV": 1.23, "least_direct_gap_at": "zone-boundary point k = (0.5, 0, 0.5)", "band_gap_with_spin_orbit_eV": null, "sizes_of_the_largest_moments_within_atomic_spheres_μB": {"Cu": 1.03, "Ir": 0.72, "O": 0.19}}, "structure": {"cell": {"a": 6.303, "c": 6.137}, "sites": [["Cu", "4a", 0, 0, 0], ["Ir", "4a", 0, 0, 0.4867], ["O", "8b", 0, 0.1964, 0.7351], ["O", "8b", 0, 0.1948, 0.2436]], "relaxed_in": "r²SCAN", "starting_structure": "a calculated one from the Alexandria database"}, "ground_state": {"method": "r²SCAN", "program": "dft", "energy_above_hull_meV_per_atom": 11, "band_gap_eV": 0.0, "band_gap_with_spin_orbit_eV": 0.0, "magnetic_order": "antiferromagnetic"}, "notes_on_the_results": {"notes": ["HSE06 can hold up moments and open a false gap in a compound of a 4d or 5d metal that is really a metal, as many ruthenates and molybdates are.", "The structure was relaxed as a metal's, since r²SCAN leaves it no gap.", "The remaining notes are on the crystal's structure and ground state.", "Spin–orbit coupling takes the ground state's density of states at the Fermi level from 0.24 to 0.32 per eV per atom."]}, "run_times": {"this_property": ["HSE06 single point with band energies, 2 runs (12 atoms, 5×5×5 k-mesh, bands at 6 k-points, spin-polarised): 76 s to 1.8 min each on 16 vCPUs (AMD EPYC).", "PBEsol+U single point, 7 runs (12 atoms, 3×3×3 k-mesh, spin-polarised): 9 to 20 s each on 4 vCPUs (AMD EPYC), summing to 1.8 min.", "PBEsol+U search for the lowest filling of the orbitals (12 atoms, 3×3×3 k-mesh, spin-polarised, light settings): 73 s on 4 vCPUs (AMD EPYC).", "HSE06 single point with band energies (12 atoms, 5×5×5 k-mesh, bands at 10 k-points, spin-polarised): 6.2 min on 16 vCPUs (AMD EPYC).", "Together these used 2.7 vCPU-hours."]}}